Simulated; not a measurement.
{"formula": "SeO2", "space_group": "Cc", "property": "spin–orbit splittings at the band edges", "method": {"name": "r²SCAN with spin–orbit coupling", "program": "dft", "known_error": "In our tests on 11 semiconductors with no atom heavier than tellurium, r²SCAN's split-off energies were typically 5% under the measured ones (in Carrier and Wei, arXiv:cond-mat/0403409), while its gaps are usually too narrow, and its spin splittings have had only one test against measurement (Sakano et al., arXiv:1205.3005)."}, "notes": ["The bands, and so the gap, were made self-consistent with spin–orbit coupling, with no atom moved.", "Coordinates of k are in the reciprocal axes of the conventional cell.", "The remaining notes are on the crystal's structure and ground state.", "The gap in r²SCAN+rVV10 is typically 20 to 30% too narrow, by our tests."], "caution": "The crystal's structure or ground state is in some doubt; see the notes after the results.", "structure": {"cell": {"a": 7.86, "b": 13.473, "c": 4.002, "beta": 118.87}, "sites": [["Se", "4a", 0, 0.143, 0], ["Se", "4a", 0.0481, 0.3786, 0.2075], ["O", "4a", -0.0029, 0.255, 0.2801], ["O", "4a", 0.2513, 0.346, 0.1241], ["O", "4a", 0.3918, 0.0973, 0.2674], ["O", "4a", 0.4857, 0.4327, 0.7954]], "relaxed_in": "r²SCAN+rVV10", "starting_structure": "a calculated one from the Alexandria database"}, "values": {"r²SCAN_gap_without_the_coupling_eV": 3.44, "r²SCAN_gap_with_the_coupling_eV": 3.42, "valence_top_at": "near k = (0.21, 0.04, −0.36)", "conduction_bottom_at": "near k = (0, 0.37, 0)", "valence_spin_splitting_meV": 4, "conduction_spin_splitting_meV": 10}, "ground_state": {"method": "r²SCAN+rVV10", "program": "dft", "energy_above_hull_meV_per_atom": 59, "magnetic_order": "none"}, "notes_on_the_results": {"notes": ["Without the coupling, neither edge is a threefold level that lies clear of the other bands, so no split-off energy is given.", "Spins at the valence edge: the band's two branches lie 4.5 meV apart. The edge is a valley away from the k-points at which time reversal makes them meet, so it has no linear coefficient.", "Spins at the conduction edge: the band's two branches lie 9.8 meV apart. The edge lies 0.175 Å⁻¹ from Γ, where time reversal makes them meet, and 44 meV lower than the band there. That is more than the splitting, so the edge has been moved by something else, and no linear coefficient describes it.", "The remaining notes are on the crystal's structure and ground state.", "The crystal lies 59 meV per atom above another structure of this formula, a measured one (COD 9008418) in space group P4_2/mbc."]}, "run_times": {"this_property": ["r²SCAN single point, 2 runs (12 atoms): 11 s (54 k-points) and 26 s (225 k-points) on 4 vCPUs (AMD EPYC).", "r²SCAN single point with band energies (12 atoms, 54 k-points, bands at 122 k-points): 10 s on 16 vCPUs (Intel Xeon).", "r²SCAN single point with band energies, 2 runs (12 atoms, 54 k-points): 13 s (bands at 15 k-points) and 15 s (bands at 31 k-points) on 4 vCPUs (AMD EPYC).", "r²SCAN+SOC single point with band energies (12 atoms, 54 k-points, with a search for the band edges over many further k-points): 26 s on 16 vCPUs (AMD EPYC).", "Together these used 14 vCPU-minutes."]}}